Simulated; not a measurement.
{"formula": "NaCu2MnCl6", "space_group": "C2/c", "property": "magnetic ordering temperature, exchange couplings and magnons", "method": {"name": "r²SCAN linear response, with a classical Monte Carlo", "program": "The DFT code and UppASD 6.0.2"}, "notes": ["The spins are turned slightly, with all the electrons free to relax, and the energy is mapped on E = −Σ J e·e over pairs of unit vectors, so a positive J favours parallel spins.", "The response leaves out the U with which the crystal was relaxed.", "The Curie–Weiss temperature is much rougher than an ordering temperature, and can have the wrong sign where couplings compete.", "A coupling's neighbours are the number of such pairs that an atom of its first site has, on average.", "The remaining notes are on the crystal's structure and ground state.", "r²SCAN binds monovalent Cu in halides too weakly against divalent Cu and the metal, by 0.3 to 0.5 eV for each Cu atom in our tests against measurement. So it makes the real CuCl, CuBr and CuI unstable, and halides with less Cu too stable.", "r²SCAN+U can choose the wrong magnetic order, or give one to a crystal that really has none."], "caution": "Some of these results are doubtful; see the notes after them.", "values": {"curie_temperature_K": 154, "mean_field_temperature_K": 182, "curie_weiss_temperature_K": 182, "model_keeps_the_order": true, "magnon_bandwidth_meV": 31, "spin_wave_stiffness_meV_Å2": 244, "exchange_stiffness_pJ_per_m": 1.8, "mean_spins_with_what_they_induce_μB": {"Mn": 4.0}, "chief_couplings": [{"pair": "Mn–Mn", "distance_Å": 6.33, "neighbours": 2, "J_meV": 2.98}, {"pair": "Mn–Mn", "distance_Å": 6.38, "neighbours": 2, "J_meV": 4.3}, {"pair": "Mn–Mn", "distance_Å": 6.55, "neighbours": 2, "J_meV": 3.26}, {"pair": "Mn–Mn", "distance_Å": 7.23, "neighbours": 2, "J_meV": 3.53}, {"pair": "Mn–Mn", "distance_Å": 8.3, "neighbours": 4, "J_meV": 2.23}, {"pair": "Mn–Mn", "distance_Å": 11.25, "neighbours": 2, "J_meV": 1.32}]}, "structure": {"cell": {"a": 11.882, "b": 11.583, "c": 6.549, "beta": 99.02}, "sites": [["Na", "4e", 0, 0.0873, 0.25], ["Cu", "8f", 0.1786, 0.4144, 0.296], ["Mn", "4e", 0, 0.7365, 0.25], ["Cl", "8f", 0.116, 0.2612, 0.0938], ["Cl", "8f", 0.1243, 0.1003, 0.6392], ["Cl", "8f", 0.1326, 0.4158, 0.6212]], "relaxed_in": "r²SCAN+U (U = 1.7 eV on Mn)", "starting_structure": "a calculated one from the Alexandria database"}, "ground_state": {"method": "r²SCAN+U", "program": "dft", "energy_above_hull_meV_per_atom": 34, "magnetic_order": "ferrimagnetic"}, "notes_on_the_results": {"notes": ["An oxide or a halide without a gap is often a false metal, whose couplings can be far from the real crystal's.", "In this calculation it is a metal. The moment on Cu (0.28 μB) counts as induced, and not as a spin. Induced moments are by Hirshfeld's partitioning.", "All of one atom's couplings add up to: Mn +46.9 meV. The model fades them out between 12 and 24 Å, and each sum is of the faded ones, though the chief couplings are given whole.", "In the model this order is stable against every small turn, so no spiral, canting or other order lies lower.", "The magnons are from linear spin-wave theory without anisotropy. Their stiffness is the geometric mean of three principal values that run from 170 to 340 meV Å². The higher magnons would be broadened by the electrons' spin flips.", "The response is on a k-mesh of 216 points, with a smearing of 0.1 eV.", "A metal's distant couplings converge slowly. In our test on 142 metals of up to 16 atoms, by the force theorem, a k-mesh 1.5 times as fine, with the couplings faded out by 36 Å, changed the mean-field temperature by a median 1%. It changed those stiffnesses and magnon speeds that we would give as values by a median 3%, and one in ten by over 14%, and it reversed the order's stability against small turns in 9 of the metals.", "The remaining notes are on the crystal's structure and ground state.", "The crystal comes out as a metal with its U, which suits insulators: a U favours moments, and an order of charges or orbitals that would open a gap can be missed."]}, "run_times": {"this_property": ["r²SCAN single point (20 atoms, 36 k-points, spin-polarised, light settings): 11 s on 16 vCPUs (AMD EPYC).", "r²SCAN single point with exchange couplings (20 atoms, 216 k-points, spin-polarised): 5.0 min on 16 vCPUs (Intel Xeon).", "UppASD, classical Heisenberg Monte Carlo temperature scan with the model's ground state and spin waves (2 spins and 250 couplings per cell, supercells of some thousands of spins): 2.1 min on 2 vCPUs (AMD EPYC).", "Together these used 88 vCPU-minutes."]}}